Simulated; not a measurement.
{"material": "amorphous Sn₆₂Zn₂₄Hf₁₄ oxide", "family": "amorphous oxide semiconductors", "design": {"base": "Sn", "second": "Zn", "second_percent": 24, "third": "Hf", "third_percent": 14, "fourth": null, "fourth_percent": 0}, "nominal_atomic_percent": {"Hf": 5.07, "O": 63.77, "Sn": 22.46, "Zn": 8.7}, "method": "One cell of this glass, which learned potentials quenched from the melt and DFT then relaxed. One cell's values scatter about the glass's. Springs kept the hot anions from pairing. So fast a quench leaves more disorder than a real glass has, and the composition may really crystallise or unmix. VASP then calculated the cells in r²SCAN+rVV10 at one k-point, without spin. A cell counts as relaxed if no force is over 0.15 eV/Å. A learned potential proposes how the ions follow a strain or a field, and directions in which it slides are pinned. That can leave one cell's modulus a fifth too high. The moduli are Voigt's averages, an upper bound. Neighbours are counted within 1.32 times the cation's usual distance to its three nearest anions, and their means are over the cations. The mean bond length averages each kind of bond's median. The formation energy is from the elements' crystals and molecules, whose runs had their own cutoff and k-meshes, with no correction. The electrons' responses are plain r²SCAN's. ε∞ is from our DFT code, by perturbation theory on a 3×3×3 mesh, with the cells as VASP had relaxed them. The ions' part of κ is VASP's, with Born charges from a finite field at one k-point. The spectrum is VASP's, of independent electrons on a 3×3×3 mesh, with the empty bands raised by HSE06's shift. Tauc's line is fitted where α is 30,000 to 200,000 per cm, and no gap is given where it ends well below the cells' lowest transitions. The index is at 633 nm, from our DFT code's ε∞, with that spectrum's dispersion.", "check_against_measurements": {"summary": "Against measurements on dense films and bulk glasses of oxides and oxynitrides, this method's mean error, and its root-mean-square error in a change, were: density 1% low and 5% (45 cases); Young's modulus 18% low and 21% (29 cases); index 1% high and 3% (34 cases); dielectric constant κ 3% low and 37% (76 cases); Tauc gap 13% low and 23% (31 cases, and 1 with no value). Over amorphous materials of all sorts, they were 1% high and 2% for 50 bond lengths, and 1% high and 13% for 53 coordination numbers. No formation energy or thermal conductivity was compared. Those cases had ε∞ from VASP's finite field at one k-point, so the index and κ with our DFT code's ε∞ haven't been compared with measurements.", "properties": {"density": {"bar": "met", "least_change_taken_as_resolved": "12%"}, "Young's modulus": {"bar": "missed, with an error in a change of 21% (23% among films), against a bar of 11% and 64% for predicting no change", "least_change_taken_as_resolved": "26%"}, "refractive index": {"bar": "missed, with an error in a change of 4.1% among films, against a bar of 3.5% and 19% for predicting no change", "least_change_taken_as_resolved": "7%"}, "dielectric constant κ": {"bar": "missed, with an error in a change of 37% (45% among films), against a bar of 15% and 90% for predicting no change", "least_change_taken_as_resolved": "57%"}, "mean bond length": {"bar": "missed, with an error in a change of 2.7% among films, against a bar of 2% and 22% for predicting no change", "least_change_taken_as_resolved": "4%"}, "mean coordination number": {"bar": "missed, with an error in a change of 13% (15% among films), against a bar of 10% and 69% for predicting no change", "least_change_taken_as_resolved": "17%"}}}, "atoms_in_the_cell": {"Hf": 5, "O": 65, "Sn": 23, "Zn": 9}, "density_g_per_cm3": 6.921, "youngs_modulus_gpa": 119.633, "mean_coordination": 5.595, "mean_bond_length_angstrom": 2.055, "formation_energy_ev_per_atom": -2.0, "static_dielectric_constant": 19.755, "refractive_index": 2.117, "bulk_modulus_gpa": 115.006, "shear_modulus_gpa": 45.089, "electronic_dielectric_constant": 4.299, "hse06_gap_between_levels_at_gamma_ev": 2.837, "failures": [], "structure_from_the_learned_potential": {"cubic_cell_side_angstrom": 10.798, "positions_angstrom": {"Hf": [[4.532, 10.273, 3.382], [9.193, 1.941, 5.144], [5.705, 7.061, 5.47], [2.344, 3.634, 10.586], [9.076, 8.207, 0.197]], "O": [[10.482, 0.755, 4.055], [7.874, 0.976, 0.965], [1.584, 1.91, 6.045], [8.76, 0.281, 6.273], [4.96, 1.107, 9.78], [9.553, 8.854, 7.87], [3.143, 4.516, 6.763], [8.386, 9.259, 4.557], [5.619, 6.746, 9.372], [8.784, 6.725, 9.659], [3.162, 9.705, 2.006], [2.128, 7.157, 5.889], [5.748, 8.972, 2.0], [1.429, 3.728, 8.743], [5.895, 9.017, 4.529], [8.601, 5.152, 6.784], [6.697, 3.308, 0.903], [4.469, 6.598, 4.1], [3.187, 9.525, 4.682], [0.876, 9.926, 5.86], [9.871, 2.71, 6.951], [6.516, 3.671, 3.449], [8.754, 9.309, 1.962], [10.04, 7.305, 5.735], [2.421, 1.735, 0.367], [8.866, 4.571, 1.365], [4.891, 0.952, 1.846], [7.887, 1.824, 9.226], [3.071, 6.219, 8.698], [7.434, 2.704, 6.057], [0.79, 8.621, 3.457], [9.714, 10.022, 10.421], [5.379, 5.867, 1.569], [9.357, 3.926, 9.484], [10.16, 2.232, 1.356], [8.093, 1.147, 3.501], [5.669, 5.143, 6.256], [1.468, 3.41, 3.273], [3.969, 3.785, 4.176], [7.241, 7.574, 6.989], [3.141, 10.604, 7.625], [5.684, 1.115, 4.387], [10.182, 5.948, 3.318], [6.239, 10.334, 7.403], [9.419, 3.596, 4.033], [4.061, 3.937, 9.634], [0.753, 4.585, 0.645], [7.309, 6.438, 3.958], [1.859, 9.444, 10.574], [3.475, 3.942, 1.475], [2.038, 6.465, 2.767], [1.627, 8.43, 8.141], [6.444, 4.032, 8.685], [0.103, 7.499, 0.615], [0.845, 4.957, 5.544], [0.496, 0.745, 9.044], [7.545, 7.128, 1.342], [4.673, 2.446, 6.845], [0.098, 6.149, 8.374], [4.599, 9.112, 9.829], [4.566, 7.994, 6.949], [2.924, 1.021, 3.711], [0.622, 10.563, 1.889], [3.362, 7.279, 0.608], [7.193, 8.983, 10.011]], "Sn": [[9.111, 6.867, 7.678], [5.528, 7.647, 0.469], [5.637, 3.195, 5.282], [4.766, 5.05, 8.143], [2.236, 3.51, 5.149], [6.084, 8.515, 8.355], [1.427, 10.547, 3.927], [1.654, 5.71, 7.324], [1.681, 8.332, 1.589], [9.508, 0.383, 2.2], [8.604, 2.802, 0.134], [7.394, 8.37, 3.099], [4.777, 0.798, 7.859], [9.755, 9.37, 5.95], [3.742, 5.428, 2.718], [2.912, 8.027, 9.584], [0.758, 2.158, 7.797], [8.177, 3.459, 7.866], [0.814, 6.809, 4.401], [2.695, 9.01, 6.521], [6.546, 1.842, 2.435], [10.598, 4.131, 2.431], [7.162, 5.196, 2.185]], "Zn": [[0.235, 9.602, 8.935], [0.951, 0.479, 0.123], [7.951, 0.009, 9.857], [9.034, 5.37, 4.895], [10.355, 5.517, 10.189], [3.892, 0.044, 0.291], [2.936, 2.249, 2.297], [6.973, 10.553, 5.477], [5.63, 2.889, 10.109]]}}, "structure_relaxed_by_dft": {"cubic_cell_side_angstrom": 10.8, "positions_angstrom": {"Hf": [[4.539, 10.273, 3.397], [9.238, 1.948, 5.162], [5.712, 7.066, 5.473], [2.345, 3.619, 10.592], [9.078, 8.208, 0.203]], "O": [[10.482, 0.748, 4.049], [7.86, 0.968, 0.98], [1.489, 1.924, 5.998], [8.77, 0.285, 6.273], [4.969, 1.08, 9.795], [9.541, 8.854, 7.869], [3.138, 4.483, 6.761], [8.412, 9.267, 4.534], [5.626, 6.738, 9.37], [8.791, 6.725, 9.663], [3.16, 9.715, 2.024], [2.115, 7.164, 5.901], [5.75, 8.972, 2.009], [1.421, 3.731, 8.747], [5.902, 9.016, 4.533], [8.599, 5.15, 6.793], [6.692, 3.314, 0.906], [4.474, 6.59, 4.098], [3.192, 9.527, 4.683], [0.875, 9.924, 5.857], [9.866, 2.708, 6.984], [6.52, 3.682, 3.45], [8.737, 9.318, 1.954], [10.035, 7.302, 5.732], [2.412, 1.719, 0.358], [8.865, 4.554, 1.374], [4.864, 0.975, 1.859], [7.875, 1.818, 9.237], [3.075, 6.222, 8.691], [7.453, 2.713, 6.043], [0.803, 8.622, 3.458], [9.708, 10.025, 10.421], [5.389, 5.883, 1.568], [9.361, 3.921, 9.494], [10.161, 2.208, 1.338], [8.102, 1.187, 3.51], [5.659, 5.149, 6.261], [1.481, 3.412, 3.249], [3.984, 3.776, 4.169], [7.246, 7.575, 6.983], [3.126, 10.658, 7.574], [5.684, 1.096, 4.392], [10.176, 5.961, 3.305], [6.243, 10.33, 7.41], [9.447, 3.597, 4.037], [4.047, 3.901, 9.609], [0.759, 4.587, 0.642], [7.31, 6.434, 3.97], [1.89, 9.47, 10.584], [3.497, 3.947, 1.457], [2.041, 6.464, 2.772], [1.629, 8.456, 8.146], [6.45, 4.042, 8.701], [0.124, 7.511, 0.593], [0.851, 4.958, 5.527], [0.505, 0.739, 9.039], [7.567, 7.123, 1.351], [4.696, 2.447, 6.858], [0.107, 6.152, 8.369], [4.596, 9.1, 9.809], [4.563, 8.009, 6.946], [2.922, 1.035, 3.739], [0.607, 10.551, 1.893], [3.366, 7.279, 0.614], [7.18, 8.968, 10.035]], "Sn": [[9.118, 6.863, 7.678], [5.54, 7.659, 0.459], [5.649, 3.198, 5.286], [4.768, 5.041, 8.147], [2.241, 3.501, 5.126], [6.089, 8.509, 8.351], [1.431, 10.548, 3.922], [1.66, 5.7, 7.314], [1.69, 8.343, 1.59], [9.499, 0.382, 2.216], [8.597, 2.8, 0.136], [7.399, 8.364, 3.107], [4.783, 0.796, 7.871], [9.756, 9.368, 5.952], [3.747, 5.431, 2.707], [2.905, 8.026, 9.588], [0.768, 2.157, 7.8], [8.173, 3.458, 7.877], [0.809, 6.812, 4.399], [2.694, 9.019, 6.521], [6.537, 1.849, 2.441], [10.609, 4.143, 2.426], [7.167, 5.199, 2.191]], "Zn": [[0.224, 9.608, 8.934], [0.894, 0.495, 0.132], [7.91, 0.007, 9.89], [9.042, 5.366, 4.903], [10.368, 5.521, 10.188], [3.831, 0.045, 0.29], [2.972, 2.238, 2.292], [6.983, 10.565, 5.484], [5.63, 2.876, 10.115]]}}, "run_times": ["r²SCAN response to a field in our DFT code, 4 runs (97 to 102 atoms): 30 to 35 s each on one H100."]}